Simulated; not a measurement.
{"formula": "Hf2NiPt", "space_group": "Amm2", "property": "relaxed structure and formation energy", "method": {"name": "r²SCAN", "program": "dft", "known_error": "On alloys and other crystals with few anions or none in our tests, it missed measured formation enthalpies by 0.05 eV per atom and volumes by 1.5% on average. Its competing phases and elements may have used any of our builds. Put on one zero, their energies agreed within 0.13 meV per atom in nine of ten, but about one magnetic run in fifty ended in another state."}, "notes": ["A learned potential took the relaxation's first steps, and DFT finished it. No distortion of lower symmetry was looked for, except any that an order of spins or orbitals brings, so the crystal may be unstable against one.", "The values with spin–orbit coupling rest on a further run, with no atom moved. All the others leave it out.", "The hull is built from a list of measured and predicted phases of these elements, in the same method. Most of those were relaxed by a learned potential and then loosely by DFT, which in a few left the potential's cell as it was.", "In our tests the cohesive energies of 22 transition metals missed by 0.4 eV per atom on average, and a compound carries its elements' errors in proportion.", "The states at the Fermi level are averaged over about 0.1 eV.", "A label such as Hf1 counts that element's sites, in the structure's order.", "The formation energy is relative to hcp Hf, ferromagnetic fcc Ni and fcc Pt."], "caution": "Some of these results are doubtful; see the notes after them.", "values": {"formation_energy_eV_per_atom": -0.841, "energy_above_hull_meV_per_atom": 20, "cohesive_energy_eV_per_atom": 6.61, "band_gap_eV": 0.0, "states_at_fermi_level_per_eV_per_atom": 0.5, "unenhanced_sommerfeld_coefficient_mJ_per_K2_per_mol_of_atoms": 1.19, "density_g_per_cm3": 14.53, "volume_Å3_per_atom": 17.45, "magnetic_order": "none", "formation_energy_with_spin_orbit_eV_per_atom": -0.847, "band_gap_with_spin_orbit_eV": 0.0, "states_at_fermi_level_with_spin_orbit_per_eV_per_atom": 0.52, "dimensions_of_bonding": 3, "is_polar": true, "nearest_neighbours_Å": {"Hf–Ni": 2.66, "Hf–Pt": 2.73}, "neighbours": {"Hf1": "3 Ni (1 at 2.66 and 2 at 2.91 Å), 4 Pt at 2.73 Å and 8 Hf (2 at 3.33, 4 at 3.44 and 2 at 3.54 Å)", "Hf2": "4 Ni at 2.71 Å, 3 Pt (1 at 2.78 and 2 at 2.81 Å) and 8 Hf (2 at 3.33, 4 at 3.44 and 2 at 3.54 Å)", "Ni": "7 Hf (1 at 2.66, 4 at 2.71 and 2 at 2.91 Å) and 2 Pt at 2.73 Å", "Pt": "7 Hf (4 at 2.73, 1 at 2.78 and 2 at 2.81 Å) and 2 Ni at 2.73 Å"}, "shortest_distances_of_other_pairs_Å": {"Ni–Ni": 3.33, "Pt–Pt": 3.33}, "lowest_mixture_of_other_formulas": [{"formula": "HfNi", "space_group": "Cmcm", "share_of_atoms": 0.5, "formation_energy_eV_per_atom": -0.5, "structure_is_from": "the Materials Project"}, {"formula": "HfPt", "space_group": "Cmcm", "share_of_atoms": 0.5, "formation_energy_eV_per_atom": -1.221, "structure_is_from": "the Materials Project"}], "energy_above_that_mixture_meV_per_atom": 20}, "structure": {"cell": {"a": 4.154, "b": 3.333, "c": 10.085}, "sites": [["Hf", "2a", 0, 0, 0], ["Hf", "2b", 0.5, 0, 0.2848], ["Ni", "2a", 0, 0, 0.7363], ["Pt", "2b", 0.5, 0, 0.5602]], "relaxed_in": "r²SCAN", "before_relaxation": {"source": "a calculated one from the Open Quantum Materials Database", "space_group": "Amm2", "cell": {"a": 4.177, "b": 3.336, "c": 10.098}, "sites": [["Hf", "2a", 0, 0, 0], ["Hf", "2b", 0.5, 0, 0.285], ["Ni", "2a", 0, 0, 0.7366], ["Pt", "2b", 0.5, 0, 0.5602]]}}, "notes_on_the_results": {"notes": ["Another structure of this formula, one from Alexandria in space group P2_1/m, lies 14 meV per atom below the crystal. That structure has a formation energy of −0.856 eV per atom and 17.4 Å³ per atom, and is listed with 8 atoms in its primitive cell. On its own mesh of k-points, that structure's gap is zero in r²SCAN.", "No lower state came from starting with parallel spins."]}, "run_times": {"relaxation_and_ground_state": ["The learned potential PET-OMat, first guess at the structure, which DFT may not use (4 atoms): 11 s on 4 vCPUs (AMD EPYC).", "r²SCAN single point, 4 runs (4 atoms): from 10 s (480 k-points, light settings) to 19 s (480 k-points, spin-polarised, light settings) on 4 vCPUs (AMD EPYC), summing to 57 s.", "r²SCAN relaxation (4 atoms, 540 k-points, 6 steps): 20 s on 4 vCPUs (AMD EPYC).", "r²SCAN relaxation (4 atoms, 3,000 k-points, 5 steps): 27 s on 16 vCPUs (Intel Xeon).", "r²SCAN single point with band energies (4 atoms, 648 k-points, bands at 490 k-points): 27 s on 4 vCPUs (AMD EPYC).", "r²SCAN single point with density of states (4 atoms, 1,944 k-points): 33 s on 4 vCPUs (AMD EPYC).", "r²SCAN+SOC single point with density of states (4 atoms, 1,944 k-points): 46 s on 16 vCPUs (Intel Xeon).", "Together these used 29 vCPU-minutes."]}}